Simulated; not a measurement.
{"formula": "Ag2CdSiSe2S2", "space_group": "C2", "property": "point defect", "of": {"defect": "Se vacancy"}, "method": {"name": "HSE06 supercell at one k-point, with the atoms held where r²SCAN left them after a search in PBEsol, and corrected for its size", "program": "VASP 6.6.1, with our DFT code for the band gap and the permittivities, and pydefect 0.10.1 for the correction", "known_error": "Seven anion vacancies' levels were 0.5 eV from measured ones on average."}, "notes": ["Charges from +2 to 0 were calculated, in a supercell of 48 atoms whose images lie 10.8 Å apart. There, at one mean-value k-point, away from Γ, VASP relaxed eight defect structures with PBEsol, and then, with r²SCAN, the best at each charge that the defect held. A relaxation stops, often at its first step in the second functional, once it is predicted to gain under 4 meV more in the first or 8 meV in the second, and that gain is counted. One that runs out of steps may have up to 50 meV left. The size correction (after Kumagai and Oba) uses a static permittivity of 8.7 to 10.2 by axis.", "Only the nearest neighbours are listed, so longer bonds may be left out.", "The remaining notes are on the crystal's structure and ground state.", "r²SCAN puts Cu's and Ag's filled d levels too high, so such a compound's gap is typically 0.6 to 1.1 eV too narrow, and can close."], "caution": "Some of these results are doubtful; see the notes after them.", "structure": {"cell": {"a": 13.061, "b": 5.675, "c": 5.685, "beta": 115.06}, "sites": [["Ag", "4c", 0.2498, 0, 0.2875], ["Cd", "2a", 0, 0.5184, 0], ["Si", "2b", 0, 0.0255, 0.5], ["Se", "4c", 0.1207, 0.7959, 0.8344], ["S", "4c", 0.1065, 0.2337, 0.3819]], "relaxed_in": "r²SCAN", "starting_structure": "a calculated one from the Open Quantum Materials Database"}, "values": {"host_band_gap_eV": 1.72, "stable_charges": null, "transition_levels": [{"charges": "+2/0", "above_valence_band_eV": 0.65, "below_conduction_band_eV": 1.06}]}, "ground_state": {"method": "r²SCAN", "program": "our DFT code", "energy_above_hull_meV_per_atom": 33, "magnetic_order": "none"}, "notes_on_the_results": {"notes": ["VASP then ran HSE06 on three of the defect's structures and on the perfect cell, with the atoms held. Those are the states that were stable in r²SCAN or might become so, and the hybrid hasn't tested any other charge. The valence-band top is the perfect cell's highest level, moved by r²SCAN's step from its k-point to the true top, and the gap of 1.7 eV is HSE06's by our DFT code.", "The study in r²SCAN has these doubts. A separate search, for the crystal's doping limits, found this defect lower, with a formation energy at the valence-band top of 3.46 eV at a charge of −1 and 5.17 eV at −2. So which charges are stable isn't settled, nor is any level or energy that this undercuts. The hybrid ran only on its structures, so a level beside a charge of −1 and −2 isn't settled here either.", "As the Fermi level rises through the gap, the defect's charge seems to go from +2 to 0. (+2/0) lies 0.65 eV above the valence-band top and 1.06 eV below the conduction-band bottom. It takes more than one electron at once (negative U), and there the charge +1 lies 0.35 eV higher. No negative state was found to be stable in the gap.", "Counting from the valence-band top, the study from r²SCAN's energies, in the same gap, has (+2/0) at 0.60 eV.", "At a charge of +2, its nearest Si (at first 2.29 Å away) moves about 0.7 Å outwards, its 2 nearest Ag (at first 2.67 Å away) move about 0.65 Å outwards, and its nearest Cd (at first 2.67 Å away) moves about 0.75 Å outwards. At a charge of 0, one Cd atom nearby moves 1.2 Å towards the site, and then has 1 Si at 2.62 Å, 1 S at 2.68 Å, 1 Se at 2.74 Å and 2 Ag at 3.48 to 3.52 Å.", "No run was made at a negative charge, since the search stops where PBEsol shows no level of the defect's own for more electrons, so such a state isn't ruled out."]}, "run_times": {"this_property": ["Our DFT code, r²SCAN single point (8 atoms, 48 k-points): 9 s on 4 vCPUs (Intel Xeon 6975P-C).", "Our DFT code, HSE06 single point with band energies (8 atoms, 75 k-points, bands at 2 k-points): 75 s on 16 vCPUs (AMD EPYC).", "Our DFT code, r²SCAN single point with band energies (8 atoms, 5×5×5 k-mesh, bands at 4 k-points): 21 s on 4 vCPUs (AMD EPYC).", "Our DFT code, r²SCAN DFPT Γ-point phonons, permittivity and Born charges with their ground state (8 atoms, 128 k-points, further k-points of its own for the field's response): 4.7 min on 16 vCPUs (Intel Xeon).", "pydefect, finite-size charge corrections, 16 runs: 2 to 5 s each on 4 vCPUs (AMD EPYC), summing to 48 s.", "Its runs, timed or not, include those on the perfect crystal, and the semilocal search for the defect's structures."]}}